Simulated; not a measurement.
{"formula": "KAg3Te2", "space_group": "C2/m", "property": "orbital make-up of the electronic states", "method": {"name": "r²SCAN+rVV10, with Löwdin's projections of the states", "program": "our DFT code", "known_error": "In our tests on 61 crystals, our DFT code and VASP agreed within 0.05 eV on a centre and 1 point on a share nine times in ten, but another choice of orbitals often changes a share by 10 to 60% of itself, and typically moves a centre by 0.1 eV, or by 0.3 for an early metal's d and 0.7 for a metal's p."}, "notes": ["Our DFT code projects the states on free atoms' orbitals, made orthogonal by Löwdin's method, and our own script averages over energy, so counts and shares are approximate.", "A shell's centre is the mean energy of the middle 80% of its filled states, over all its element's atoms, and its marks are the means around their 10% and 90% points. Its count includes its share of the bonds, so a formally empty shell has one too.", "Energies are from the valence-band top, and states are counted down to −12 eV, or −17 for K 3p, Te 5s and Te 5p. A shell may have gaps between its marks, so its centre is a mean and needn't be a level. Weight in a distant band can pull a mark far out, and the centre too.", "The shares of the highest filled and the lowest empty state are means over any states that are degenerate with them. Those within 0.3 eV can differ, since a flatter band nearby can outweigh that state.", "These states are calculated without spin–orbit coupling, which would split Te 5p.", "The remaining notes are on the crystal's structure and ground state.", "r²SCAN+rVV10 puts Cu's and Ag's filled d levels too high, so such a compound's gap is typically 0.6 to 1.1 eV too narrow, and can close."], "caution": "Some of these results are doubtful; see the notes after them.", "values": {"filled_shells": {"K 3p": {"electrons_per_atom": 6.0, "centre_eV": -14.58, "lower_mark_eV": -14.6, "upper_mark_eV": -14.5}, "Ag 4d": {"electrons_per_atom": 9.9, "centre_eV": -4.44, "lower_mark_eV": -5.5, "upper_mark_eV": -3.1}, "Te 5s": {"electrons_per_atom": 1.8, "centre_eV": -11.35, "lower_mark_eV": -11.6, "upper_mark_eV": -7.8}, "Te 5p": {"electrons_per_atom": 4.9, "centre_eV": -2.61, "lower_mark_eV": -5.3, "upper_mark_eV": -0.7}}, "shares_within_0.3_eV_of_the_valence_band_top_percent": {"Te 5p": 79, "Ag 4d": 18, "the rest": 3}, "shares_within_0.3_eV_of_the_conduction_band_bottom_percent": {"Te 5p": 33, "Te 5s": 19, "Ag 4d": 4, "the rest": 44}, "shares_of_the_highest_filled_state_percent": {"Te 5p": 82, "Ag 4d": 16, "the rest": 1}, "shares_of_the_lowest_empty_state_percent": {"Te 5p": 25, "Te 5s": 24, "Ag 4d": 4, "the rest": 48}}, "structure": {"cell": {"a": 17.296, "b": 4.528, "c": 9.074, "beta": 113.85}, "sites": [["K", "4i", 0.1337, 0, 0.0481], ["Ag", "4i", 0.0618, 0, 0.414], ["Ag", "4i", 0.3078, 0, 0.5405], ["Ag", "4i", 0.4129, 0, 0.3707], ["Te", "4i", 0.206, 0, 0.7134], ["Te", "4i", 0.4806, 0, 0.7848]], "relaxed_in": "r²SCAN+rVV10", "starting_structure": "a calculated one from the Materials Project"}, "ground_state": {"method": "r²SCAN+rVV10", "program": "our DFT code", "energy_above_hull_meV_per_atom": 0, "magnetic_order": "none"}, "notes_on_the_results": {"notes": ["The highest energy at which K 3p holds most of the states is −14.51 eV, and the next band begins 2.60 eV above that.", "The rest of the states lies in shells that aren't named, such as most elements' outer s, or in no orbital, as between the atoms. At the conduction-band bottom it is so large that the named shells are a poor description. Most metals' empty p shells aren't projected on, so their neighbours' counts and shares take in part of that weight.", "The remaining notes are on the crystal's structure and ground state.", "Learned potentials relaxed some other structures of this formula and put them higher, and DFT didn't calculate them, so one may still be lower."]}, "run_times": {"this_property": ["Our DFT code, r²SCAN+rVV10 single point with density of states (12 atoms, 196 k-points, 1,183-point k-mesh for the density of states): 61 s on 16 vCPUs (AMD EPYC)."]}}